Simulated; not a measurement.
{"formula": "AgV3O8", "space_group": "P-3m1", "property": "spin–orbit splittings at the band edges", "method": {"name": "r²SCAN with spin–orbit coupling", "program": "dft", "known_error": "In our tests on 11 semiconductors with no atom heavier than tellurium, r²SCAN's split-off energies were typically 5% under the measured ones (in Carrier and Wei, arXiv:cond-mat/0403409), while its gaps are usually too narrow, and its spin splittings have had only one test against measurement (Sakano et al., arXiv:1205.3005)."}, "notes": ["The bands, and so the gap, were made self-consistent with spin–orbit coupling, with no atom moved.", "The crystal has an inversion, which with time reversal keeps every level twofold, so no band's spins are split.", "The remaining notes are on the crystal's structure and ground state.", "r²SCAN puts Cu's and Ag's filled d levels too high, so such a compound's gap is typically 0.8 to 1.5 eV too narrow, and can close."], "caution": "The crystal's structure or ground state is in some doubt; see the notes after the results.", "structure": {"cell": {"a": 5.457, "c": 6.312}, "sites": [["Ag", "1a", 0, 0, 0], ["V", "1b", 0, 0, 0.5], ["V", "2d", "1/3", "2/3", 0.2367], ["O", "2d", "1/3", "2/3", 0.9819], ["O", "6i", 0.1581, 0.8419, 0.326]], "relaxed_in": "r²SCAN", "starting_structure": "a calculated one from the Alexandria database"}, "values": {"r²SCAN_gap_without_the_coupling_eV": 1.0, "r²SCAN_gap_with_the_coupling_eV": 0.96, "valence_top_at": "M", "conduction_bottom_at": "Γ", "valence_spin_splitting_meV": 0, "valence_spin_splitting_coefficient_α_eV_Å": 0, "conduction_spin_splitting_meV": 0, "conduction_spin_splitting_coefficient_α_eV_Å": 0}, "ground_state": {"method": "r²SCAN", "program": "dft", "energy_above_hull_meV_per_atom": 102, "magnetic_order": "none"}, "notes_on_the_results": {"notes": ["Without the coupling, neither edge is a threefold level that lies clear of the other bands, so no split-off energy is given.", "The remaining notes are on the crystal's structure and ground state.", "The crystal lies 102 meV per atom above another structure of this formula, one from Alexandria in space group P2_1/m."]}, "run_times": {"this_property": ["r²SCAN+SOC single point with band energies (12 atoms, 72 k-points, with a search for the band edges over many further k-points): 8 s on 16 vCPUs (AMD EPYC)."]}}